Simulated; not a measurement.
{"step": "CHCHCHCCH* → CHCHCH* + CHC*", "face": "MnP-type RhSi(011)", "about": "Part of a network of reactions for the thermal atomic layer deposition of RhSi on itself. The slab was cut from the crystal at rev-vdW-DF2's lattice (a = 5.570, b = 3.107, c = 6.393 Å), and is 7.0 Å thick, with its lowest 50% of atoms held and Si outermost. In rev-vdW-DF2 it had the lowest surface energy of 38 endings of 9 low-index faces that aren't polar, each in its smallest cell, at chemical potentials midway between those of the film's equilibria with its two neighbouring solids. In rev-vdW-DF2's tests of this slab with Cl, CO and an adatom, a finer k-mesh than the energies' moved an energy of adsorption by up to 0.02 eV (1.2%), and more held layers by 0.05 eV (3.8%), where the percentages are of those energies' mean size. The film is taken to be this form of the crystal, though it may grow in another, or be amorphous.", "method": "Plane-wave PAW DFT in our DFT code. rev-vdW-DF2 made the structures and vibrations, from starts that learned potentials proposed, and r²SCAN+rVV10, optB88-vdW and RPBE are single points on those structures. optB88-vdW is close kin to rev-vdW-DF2, so their agreement shows little, and RPBE has no dispersion, so it binds large fragments too weakly. A star marks what is adsorbed. Each fragment is alone in its cell on a clean face, where a film that grows is crowded and rough. Energies are electronic, with no zero-point energy unless they say so. The slab is Rh48Si48, with its lowest 48 atoms held, in a cell of 1.58 nm² by 22.5 Å, with a dipole correction. Its k-mesh is 2×2 shifted for structures and 2×2 shifted for energies, which are extrapolated from a Gaussian smearing of 0.2 eV. Each energy had a search for lower electronic states. rev-vdW-DF2's also tested for a magnet, and the other methods have spin only where it found one. Wavenumbers are with the slab held still, so by the reduced mass the stretch of a bond to one of its atoms is too low, by up to about half where that atom is much the lighter. Reactants and products are each at their lowest found, and apart, from runs that aren't among those timed here. Atoms count as bonded within 1.22 times the sum of their covalent radii plus 0.1 Å, and hollows of different stacking aren't told apart.", "search": "The learned potential PET-MAD began 18 scans and 40 guesses with the bonds half made, and refined the lowest, which it also tried at 24 other places. Another learned potential climbed from 32 copies of the lowest tops. DFT tried 3 of the lowest paths, and a lower one may exist. Moves between sites and conformers are taken to be faster than the step. One calculator jumped between all these structures, which is the likely cause of any warning on its trajectory's energy.", "known_errors": ["Against 15 barriers of small molecules on Ru, Rh, Ir and NiAl, derived from measurements (three are those of functionals that match molecular beams, one of them RPBE), the mean absolute error was 0.41 eV (46% of the mean size) in rev-vdW-DF2, 0.50 (55%) in r²SCAN+rVV10, 0.35 (39%) in optB88-vdW and 0.16 (18%) in RPBE. On average rev-vdW-DF2 put the 7 from the gas 0.56 eV (77%) too low, the 5 splittings on the surface 0.29 eV (31%) too low and the 3 recombinations 0.28 eV (22%) too high. In rev-vdW-DF2, 29 differences between them of over 0.2 eV (0.87 on average) were 58% off, and 86% had the right sign. So rev-vdW-DF2 missed our pass mark (0.2 eV and 25%, with differences under 50% off and 85% right in sign). RPBE met it. Trends between faces are barely tested. No measured case had a halogen, a precursor or a large ligand, or was on Mo or a silicide.", "A random 162 steps were searched again on PET-MAD alone, about three times as hard and from another seed. In rev-vdW-DF2 its top was over 0.1 eV lower (about 14% of a typical barrier) in 24, and that much higher in 11. Only 10 of the lower ones were converged saddles that lead to the products, and those were at most 0.5 eV lower.", "As a test of the program alone, VASP made r²SCAN+rVV10 single points on the same structures for 1099 steps of smaller fragments without spin. Its barriers differed from our DFT code's by a mean 0.004 eV (0.6% of their mean size), and by at most 0.03."], "outcome": "The top is a saddle that was converged on DFT's forces, with a negative curvature along its mode. DFT relaxations from its two sides gave the structures before and after it. Those could stop at 0.05 eV/Å, so either may be a shelf and no true minimum.", "top_above_the_reactants_eV": {"rev-vdW-DF2": 1.35, "r²SCAN+rVV10": 1.49, "optB88-vdW": 1.34, "RPBE": 1.26, "range": "0.23 eV, 17% of their mean size (0.15 eV without RPBE)"}, "reaction_energy_eV": {"rev-vdW-DF2": 0.2, "r²SCAN+rVV10": 0.08, "optB88-vdW": 0.19, "RPBE": -0.01, "range": "0.21 eV, 175% of their mean size (0.12 eV without RPBE)", "signs": "too near zero to tell"}, "rates": {"about": "By transition-state theory, at kT/h over the highest in free energy of the top and the two sides, with no tunnelling, diffusion or count of equivalent paths. Where two fragments meet, a constant is per site, and is to be multiplied by both coverages. The adsorbate's atoms vibrate harmonically on a rigid slab, with imaginary modes and those under 50 cm⁻¹ raised to that, which understates the entropy of what is loosely bound.", "°C": [200, 300, 400], "forward": {"rev-vdW-DF2_zero_point_change_to_the_top_eV": -0.09, "rev-vdW-DF2_prefactor_over_the_top_at_300_°C_per_s": "1.4e+13", "log10_rate_constant_per_s": {"rev-vdW-DF2": [-0.4, 2.1, 3.8], "r²SCAN+rVV10": [-1.9, 0.8, 2.7], "optB88-vdW": [-0.3, 2.1, 3.8], "RPBE": [0.6, 2.9, 4.5], "range": [2.5, 2.1, 1.8], "range_without_RPBE": [1.6, 1.3, 1.1]}}, "backward": {"rev-vdW-DF2_zero_point_change_to_the_top_eV": -0.06, "rev-vdW-DF2_prefactor_over_the_top_at_300_°C_per_s": "7.3e+12", "log10_rate_constant_per_s": {"rev-vdW-DF2": [1.1, 3.2, 4.7], "r²SCAN+rVV10": [-1.6, 1.0, 2.8], "optB88-vdW": [1.2, 3.3, 4.7], "RPBE": [-0.1, 2.2, 3.9], "range": [2.8, 2.3, 1.9], "range_without_RPBE": [2.8, 2.3, 1.9]}}}, "in_rev-vdW-DF2": {"apart": {"CHCHCHCCH*": "C to 1 Rh and 1 Si (×2); C to 1 Rh; C to 1 Si", "CHCHCH*": "C to 1 Si; C to 1 Rh and 1 Si", "CHC*": "C to 2 Rh and 1 Si; C to 1 Rh and 1 Si"}, "along_the_path": {"before": {"eV_against_the_top_on_the_structures_mesh": -1.2, "parting_C3–C4_Å": 1.51, "bonded": "C to 1 Rh and 1 Si; C to 2 Rh; C to 1 Si (×2)"}, "top": {"eV_against_the_top_on_the_structures_mesh": 0.0, "parting_C3–C4_Å": 2.19, "bonded": "C to 1 Rh and 1 Si (×2); C to 2 Rh; C to 1 Si"}, "after": {"eV_against_the_top_on_the_structures_mesh": -0.51, "parting_C3–C4_Å": 3.4, "bonded": "C to 1 Rh and 1 Si (×2); C to 2 Rh; C to 1 Si"}}, "at_the_top": {"bonds_to_the_slab_Å": {"C1–Si(s)": [2.04], "C1–Rh(s)": [2.33], "C3–Rh(s)": [1.99, 2.23], "C4–Si(s)": [1.91], "C8–Si(s)": [1.9], "C8–Rh(s)": [2.22]}, "own_bonds_Å": {"C1–H2": 1.1, "C1–C3": 1.36, "C4–H5": 1.09, "C4–C6": 1.41, "C6–H7": 1.1, "C6–C8": 1.43, "C8–H9": 1.1}, "bader_charge_e": -2.0, "bader_charges_e": {"C1": -0.55, "H2": 0.08, "C3": -0.26, "C4": -0.66, "H5": 0.05, "C6": -0.01, "H7": 0.04, "C8": -0.73, "H9": 0.05}, "work_function_eV": {"clean": 4.84, "with_it": 4.44}, "d_band_centre_of_the_bonded_atoms_when_clean_eV": -2.06, "largest_move_of_a_slab_atom_Å": 0.35, "wavenumbers_cm-1": "371i 174 209 248 279 310 349 414 433 492 538 682 733 756 802 899 984 995 1067 1196 1253 1332 1375 2993 3008 3035 3051", "structure_Å": "C1 0.00 0.00 1.41; H2 -0.41 -0.11 2.42; C3 0.78 -0.93 0.80; C4 1.38 -2.78 1.83; H5 0.58 -2.81 2.58; C6 2.69 -2.54 2.27; H7 2.87 -2.32 3.33; C8 3.84 -2.54 1.42; H9 4.80 -2.68 1.92; Rh(s) -0.92 -0.67 -0.61; Si(s) -0.56 1.60 0.27; Rh(s) 1.70 -1.47 -0.87; Si(s) 1.40 -3.83 0.24; Rh(s) 3.68 -3.60 -0.53; Si(s) 3.96 -1.22 0.05"}}, "run_times": ["a search for a fragment's poses with the learned potential PET-MAD (105 atoms): 490 s on 16 vCPUs (AMD EPYC).", "a search for a step's saddles with the learned potential PET-MAD (105 atoms): 669 s on 16 vCPUs (AMD EPYC).", "rev-vdW-DF2 search for a saddle and its ends in our DFT code, with the learned potential PET-MAD choosing the steps, 2 runs (105 atoms): 415 to 595 s each on 16 vCPUs (AMD EPYC).", "rev-vdW-DF2 relaxation of a slab in our DFT code (96 atoms): 34 s on 16 vCPUs (AMD EPYC).", "rev-vdW-DF2 single point on a slab in our DFT code, with a search for lower electronic states, 3 runs (96 to 105 atoms): 20 to 224 s each on 16 vCPUs (AMD EPYC).", "r²SCAN+rVV10 single point on a slab in our DFT code, with a search for lower electronic states, 2 runs (96 to 105 atoms): 98 to 139 s each on 16 vCPUs (AMD EPYC).", "optB88-vdW single point on a slab in our DFT code, with a search for lower electronic states, 2 runs (96 to 105 atoms): 34 to 54 s each on 16 vCPUs (AMD EPYC).", "RPBE single point on a slab in our DFT code, with a search for lower electronic states, 2 runs (96 to 105 atoms): 19 to 27 s each on 16 vCPUs (AMD EPYC).", "searches for saddles and their ends with a learned potential, and not DFT (105 atoms): 17 s on one shared H100.", "rev-vdW-DF2 force constants of an adsorbate by finite differences in our DFT code, 2 runs (105 atoms): 339 to 594 s each on 16 vCPUs (AMD EPYC)."]}